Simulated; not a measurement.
{"formula": "La2NSe", "space_group": "R-3m", "property": "orbital make-up of the electronic states", "method": {"name": "r²SCAN, with Löwdin's projections of the states", "program": "our DFT code", "known_error": "In our tests on 61 crystals, our DFT code and VASP agreed within 0.05 eV on a centre and 1 point on a share nine times in ten, but another choice of orbitals often changes a share by 10 to 60% of itself, and typically moves a centre by 0.1 eV, or by 0.3 for an early metal's d and 0.7 for a metal's p."}, "notes": ["Our DFT code projects the states on free atoms' orbitals, made orthogonal by Löwdin's method, and our own script averages over energy, so counts and shares are approximate.", "A shell's centre is the mean energy of the middle 80% of its filled states, over all its element's atoms, and its marks are the means around their 10% and 90% points. Its count includes its share of the bonds, so a formally empty shell has one too.", "What a shell has below the lowest energy that is counted, as in the 2s bands of N, O and F, is left out, so its count can be short.", "Energies are from the Fermi level, and states are counted down to −12 eV. A shell may have gaps between its marks, so its centre is a mean and needn't be a level. Weight in a distant band can pull a mark far out, and the centre too.", "Densities of states are of both spins, and are converged to about 5%, except beside narrow peaks and in dips. Those at the Fermi level are averaged over about 0.1 eV, so beside a steep edge they take in its tail.", "The rest of the states lies in shells that aren't named, such as most elements' outer s, or in no orbital, as between the atoms. Most metals' empty p shells aren't projected on, so their neighbours' counts and shares take in part of that weight.", "The d shell of La is wide enough to take in part of the neighbours' states, so its weight in the filled states and at the Fermi level can be too high.", "The f shell of La is empty in the free atom, so its count is mixed in from other states, and its weight in the filled states and at the Fermi level depends much on the projection.", "These states are calculated without spin–orbit coupling, which would split Se 4p."], "structure": {"cell": {"a": 3.929, "c": 20.699}, "sites": [["La", "6c", 0, 0, 0.2655], ["N", "3a", 0, 0, 0], ["Se", "3b", 0, 0, 0.5]], "relaxed_in": "r²SCAN", "starting_structure": "a calculated one from the Alexandria database"}, "values": {"filled_shells": {"La 5d": {"electrons_per_atom": 1.7, "centre_eV": -2.72, "lower_mark_eV": -4.5, "upper_mark_eV": -0.3}, "La 4f": {"electrons_per_atom": 0.2, "centre_eV": -2.51, "lower_mark_eV": -4.0, "upper_mark_eV": -0.2}, "N 2p": {"electrons_per_atom": 4.0, "centre_eV": -2.75, "lower_mark_eV": -3.7, "upper_mark_eV": -2.3}, "Se 4p": {"electrons_per_atom": 4.5, "centre_eV": -3.79, "lower_mark_eV": -4.7, "upper_mark_eV": -2.5}}, "states_at_the_fermi_level_per_eV_per_atom": 0.45, "mean_states_per_eV_per_atom_in_ranges_from_the_fermi_level": {"−1.5 to 0 eV": 0.17, "−0.3 to 0 eV": 0.41, "0 to 0.3 eV": 0.45, "0 to 1.5 eV": 0.49}, "shares_at_the_fermi_level_percent": {"La 5d": 78, "La 4f": 11, "Se 4p": 4, "N 2p": 3, "the rest": 3}, "states_at_the_fermi_level_per_eV_per_atom_of_its_element": {"La 5d": 0.71, "La 4f": 0.1, "N 2p": 0.056, "Se 4p": 0.075}}, "ground_state": {"method": "r²SCAN", "program": "our DFT code", "energy_above_hull_meV_per_atom": 16, "magnetic_order": "none"}, "notes_on_the_results": {"notes": ["Within 1.5 eV of the Fermi level the density of states, per eV and atom and averaged over about 0.1 eV, is highest (0.88) at +1.10 eV. Unaveraged, it is under 0.002, as in a gap or a very light band, from about −2.07 to −1.12 eV."]}, "run_times": {"this_property": ["Our DFT code, r²SCAN single point with density of states (4 atoms, 11×11×11 k-mesh, 20×20×20 k-mesh for the density of states): 14 s on 16 vCPUs (AMD EPYC)."]}}